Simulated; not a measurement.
{"formula": "Sr2TmTaO6", "space_group": "P2_1/c", "property": "surface energy and band edges", "of": {"face": "(1 0 -1)", "termination": "O, with O at 0.16 Å and O at 0.88 Å beneath it as cut"}, "method": {"name": "r²SCAN on a slab, with HSE06 for the band edges that are marked so", "program": "our DFT code", "known_error": "In our tests on ten faces, ionisation energies were on average 0.4 eV off in HSE06 and 0.8 in r²SCAN, and up to 1.1 and 1.7 too low (MgO), and seven faces' affinities 0.3 and 0.4 eV off on average, and up to 0.9 and 1.2; the surface energy is untested."}, "notes": ["The band edges are the crystal's own, and leave out the face's states in the gap.", "The cut breaks 12.6 Sr–O (2.52 to 2.79 Å), 4.2 Ta–O (1.99 Å) and 4.2 Tm–O (2.20 Å) bonds per nm², besides 4.2 Sr–O (3.30 Å) contacts, for the two new faces together.", "The band edges leave out the 4f levels of Tm, which may really lie in the gap and set the ionisation energy or the affinity.", "The slab is bare and stoichiometric. A learned potential (PET-OMat) chose its cut and starting positions, from which r²SCAN relaxed it, with its middle held. A reconstruction may have been missed.", "The values leave out spin–orbit coupling.", "The remaining notes are on the crystal's structure and ground state.", "Tm is calculated as trivalent, with its 4f electrons held in the core, so their moment and levels are left out. Its PAW file is pslibrary's, regenerated with an added f projector that was set by agreement with VASP.", "Tm's empty 4f level may really lie below the conduction band, and narrow the gap.", "The gap in r²SCAN is usually too narrow, unless a real 4f level lies inside it.", "The ground state's values with spin–orbit coupling are our DFT code's without it, plus the changes that VASP finds in r²SCAN, since our DFT code can't add it with our PAW files that hold 4f electrons in the core."], "caution": "The crystal's structure or ground state is in some doubt; see the notes after the results.", "values": {"surface_energy_J_per_m2": 1.34, "ionisation_energy_eV": 6.33, "electron_affinity_eV": 1.88, "ionisation_energy_hse06_eV": 7.05, "electron_affinity_hse06_eV": 1.54, "gap_at_face_eV": 3.84, "filled_surface_states_above_valence_top_eV": 0.62, "tensile_surface_stress_averaged_over_directions_N_per_m": 1.5, "outer_atoms_move_out_from_slab_middle_A": {"O": -0.35}}, "structure": {"cell": {"a": 5.78, "b": 5.832, "c": 10.015, "beta": 125.1}, "sites": [["Sr", "4e", 0.2569, 0.0323, 0.7498], ["Tm", "2a", 0, 0, 0], ["Ta", "2d", 0.5, 0, 0.5], ["O", "4e", 0.188, 0.0195, 0.263], ["O", "4e", 0.2655, 0.7021, 0.0384], ["O", "4e", 0.3409, 0.2262, 0.0409]], "relaxed_in": "r²SCAN", "starting_structure": "a measured one from the Crystallography Open Database", "slab": {"atoms": 60, "thickness_A": 17.3, "surface_cell": {"a": 5.83, "b": 8.19, "gamma": 90.0}}}, "ground_state": {"method": "r²SCAN", "program": "our DFT code", "energy_above_hull_meV_per_atom": 0, "magnetic_order_without_4f_moments": "none"}, "notes_on_the_results": {"notes": ["The remaining notes are on the crystal's structure and ground state.", "Learned potentials relaxed some other structures of this formula and put them higher, and DFT didn't calculate them, so one may still be lower."]}, "run_times": {"this_property": ["The learned potential PET-OMat, first guess at the structure, which DFT may not use (20 atoms): 11 s on 4 vCPUs (AMD EPYC).", "The learned potential PET-OMat, screening and relaxations of candidate slabs, 3 runs (at most 128 atoms): from 96 s (1 face) to 9.6 min (14 faces) on 16 vCPUs (AMD EPYC), summing to 13 min.", "Our DFT code, r²SCAN single point, 8 runs (cell with vacuum): from 17 s (40 atoms, 9 k-points) to 61 s (60 atoms, 12 k-points) on 16 vCPUs (Intel Xeon), summing to 5.2 min.", "Our DFT code, r²SCAN single point, 5 runs: from 20 s (20 atoms, 60 k-points) to 55 s (40 atoms, 6 k-points, cell with vacuum) on 4 vCPUs (Intel Xeon), summing to 2.9 min.", "Our DFT code, r²SCAN relaxation in a fixed cell, 6 runs (cell with vacuum): from 39 s (40 atoms, 9 k-points, 7 steps) to 61 s (60 atoms, 6 k-points, 8 steps) on 16 vCPUs (Intel Xeon), summing to 4.8 min.", "Our DFT code, r²SCAN single point with band energies, 3 runs (60 atoms, cell with vacuum): from 1.9 min (16 k-points, bands at 38 k-points) to 2.2 min (12 k-points, bands at 29 k-points) on 16 vCPUs (Intel Xeon), summing to 6.0 min.", "Our DFT code, r²SCAN single point with band energies, 2 runs (20 atoms, 24 k-points, bands at 1 k-point): 10 to 15 s each on 4 vCPUs (Intel Xeon).", "Our DFT code, HSE06 single point with band energies (20 atoms, 24 k-points, bands at 3 k-points): 96 s on 16 vCPUs (Intel Xeon).", "Our DFT code, HSE06 single point, 3 runs (40 atoms, cell with vacuum): from 5.2 min to 11 min (both of those: 6 k-points) on 16 vCPUs, summing to 26 min.", "Together these used 15 vCPU-hours.", "These runs were for 3 cuts of its faces together."]}}